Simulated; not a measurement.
{"material": "amorphous Ge₃₄As₂₆Se₃₁Te₉", "nominal_atomic_percent": {"As": 26.0, "Ge": 34.0, "Se": 31.0, "Te": 9.0}, "how_its_cells_were_made": "A learned potential (a NEP) cooled 6 melts of about 100 atoms (starting temperature 1200 K) at 0.7 K/ps, under 0.3 GPa, and another, PET-MAD, annealed them. VASP, in r²SCAN+rVV10 without spin, then relaxed each glass's atoms and volume at 0 K. The melts were cooled under a load, which was chosen to bring six trial glasses near their measured densities. So fast a quench leaves more disorder than a real glass has, and the composition may really crystallise or unmix.", "cell": "Number 6 of 6. One cell's values scatter about the glass's.", "atoms_in_the_cell": {"As": 26, "Ge": 34, "Se": 31, "Te": 9}, "structure": {"method": "A learned potential's quench, last relaxed in r²SCAN+rVV10 by our DFT code.", "cubic_cell_side_angstrom": 13.943, "positions_angstrom": {"As": [[6.45, 0.06, 0.49], [3.72, 2.34, 2.52], [4.75, 0.07, 2.36], [9.96, 3.13, 10.38], [10.15, 1.69, 8.34], [11.27, 3.52, 7.19], [13.01, 2.23, 6.06], [4.81, 2.05, 9.03], [6.89, 2.23, 7.68], [9.36, 0.0, 12.89], [11.79, 1.94, 11.57], [2.17, 4.04, 6.3], [3.72, 10.6, 4.94], [1.05, 10.26, 11.29], [0.31, 2.21, 8.18], [5.56, 5.61, 0.69], [6.38, 1.75, 10.95], [13.54, 9.65, 13.19], [7.23, 13.69, 7.87], [13.36, 9.42, 5.68], [10.91, 9.45, 3.68], [10.16, 11.77, 12.31], [10.79, 8.9, 1.26], [7.3, 10.64, 5.59], [6.24, 13.89, 4.35], [4.02, 4.41, 9.11]], "Ge": [[12.08, 12.22, 6.71], [7.49, 2.19, 1.12], [4.86, 0.89, 12.73], [4.65, 5.99, 11.01], [4.31, 12.91, 5.58], [12.33, 1.14, 9.31], [11.37, 5.1, 9.85], [12.42, 11.86, 13.39], [4.42, 9.86, 7.35], [7.9, 5.6, 13.74], [13.66, 0.06, 2.89], [13.24, 6.98, 0.93], [0.95, 9.21, 7.67], [13.67, 3.66, 12.04], [10.08, 8.21, 10.87], [5.88, 2.14, 5.46], [2.88, 8.75, 12.03], [1.94, 13.89, 13.92], [10.77, 5.86, 4.79], [1.25, 10.05, 1.01], [9.14, 10.44, 0.25], [5.81, 3.64, 2.19], [3.6, 6.0, 6.06], [1.88, 13.22, 10.63], [9.3, 7.81, 4.58], [3.08, 2.54, 13.49], [3.5, 2.42, 5.02], [0.88, 3.07, 2.66], [9.31, 11.25, 4.21], [9.44, 6.85, 1.31], [1.62, 6.46, 3.55], [6.91, 8.97, 11.46], [9.88, 13.74, 1.25], [0.15, 4.25, 4.84]], "Se": [[13.27, 1.9, 1.24], [8.02, 8.49, 6.43], [4.73, 9.38, 10.61], [7.74, 7.19, 2.93], [13.92, 11.8, 5.26], [3.64, 12.68, 12.41], [10.51, 7.0, 8.73], [12.65, 12.71, 8.99], [9.23, 1.54, 2.71], [4.95, 12.83, 7.91], [11.92, 12.44, 1.82], [6.95, 9.58, 13.77], [3.99, 6.94, 3.94], [8.31, 11.92, 2.07], [9.63, 3.9, 5.51], [13.82, 13.61, 12.47], [8.38, 9.93, 9.94], [3.4, 9.29, 0.38], [0.48, 8.63, 2.8], [5.8, 10.18, 3.78], [2.84, 7.68, 7.69], [8.85, 3.43, 13.52], [5.47, 5.51, 7.48], [6.73, 4.08, 4.32], [11.35, 9.95, 6.96], [1.64, 12.29, 1.91], [2.35, 11.05, 8.17], [5.07, 4.17, 12.74], [2.36, 0.38, 5.43], [2.32, 6.5, 11.73], [7.36, 13.57, 10.26]], "Te": [[12.87, 6.28, 6.22], [13.52, 8.69, 9.84], [7.83, 6.48, 11.25], [10.29, 13.5, 5.3], [11.38, 5.24, 2.25], [0.02, 4.61, 9.42], [11.76, 5.78, 12.42], [2.07, 2.02, 11.05], [1.53, 5.21, 1.13]]}}, "density": {"method": "The volume that VASP's r²SCAN+rVV10 gave after the learned potential's quench.", "known_error": "It was about 4% under the measured density in 32 chalcogenide glasses and films.", "g_per_cm3": 4.91}, "thermal_conductivity": {"method": "Calculated by the harmonic theory of Allen and Feldman, in r²SCAN+rVV10 without spin, by our plane-wave PAW DFT code. That relaxed the cell's atoms again at its volume, to 0.003 eV/Å, and found its force constants by perturbation theory, at 300 eV and Γ. They were interpolated to 4×4×4 wavevectors, with the long-ranged forces of the Born charges. A mode's diffusivity sums its couplings to the others by the heat flux, and we gave that sum's delta function a Gaussian's standard deviation of 0.42 meV, which is four spacings of the lower half of the modes. The modes have Bose–Einstein statistics, and the structure is frozen at every temperature. Anharmonicity, the long free paths of sound waves, any electrons' heat and a film's interfaces are left out.", "known_error": "It usually reads low, and it failed its check on changes. For about 35 chalcogenide glasses and films at room temperature, it gave a median of about 0.75 of the measured value, and 0.6 to 1.15 for eight in ten. Most bulk selenides read about 0.7, as did Ge₂Sb₂Te₅, the best-measured film, while one laboratory's films and two Te-rich glasses mostly read high. It followed the changes among bulk Ge–Ga–Se glasses, but among like tellurides it did worse than assuming none. Other temperatures are unchecked, and many such glasses soften or crystallise below 600 K.", "at_300_k_w_per_m_k": 0.174, "along_x_y_and_z_at_300_k_w_per_m_k": [0.157, 0.182, 0.182], "by_temperature_w_per_m_k": {"100 K": 0.156, "150 K": 0.166, "200 K": 0.17, "250 K": 0.172, "300 K": 0.174, "400 K": 0.175, "500 K": 0.175, "600 K": 0.176}}, "dielectric_response": {"method": "Perturbation theory in r²SCAN+rVV10 by our DFT code, on one shifted k-point, with the ions' part from the harmonic modes at Γ. One soft mode can dominate that part in a cell.", "known_error": "These weren't checked against measurements, and defect levels in a quenched cell's gap can inflate them. In 99 chalcogenide cells the electronic constant was a median 6% above that of a method in VASP, and the static one 9%. In this cell, the program warned that the k-points may be too few for this response.", "electronic_dielectric_constant": 13.5, "static_dielectric_constant": 21.1, "mean_born_charges_e": {"As": -0.1, "Ge": 2.03, "Se": -1.71, "Te": -1.49}}, "run_times": ["r²SCAN+rVV10 relaxation, perturbation theory with a field and Allen–Feldman sums in our DFT code (100 atoms): 958 s on 16 vCPUs (AMD EPYC)."]}